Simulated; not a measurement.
{"formula": "C20H23N3O6S2", "space_group": "P1", "property": "band gap", "method": {"name": "HSE06, without phonons or spin–orbit coupling, but for the values that name the coupling", "program": "dft", "known_error": ""}, "notes": ["Coordinates of k are in the reciprocal axes of the conventional cell."], "values": {"band_gap_eV": 1.5, "gap_type": "indirect", "valence_top_at": "zone-boundary point k = (0.5, 0.5, −0.5)", "conduction_bottom_at": "Γ", "least_direct_gap_eV": 1.6, "least_direct_gap_at": "zone-boundary point k = (0.5, 0.5, −0.5)", "band_gap_with_spin_orbit_eV": 1.5}, "structure": {"cell": {"a": 7.448, "b": 7.794, "c": 9.884, "alpha": 105.81, "beta": 108.42, "gamma": 95.32}, "sites": [["C", "1a", 0, 0, 0], ["C", "1a", 0.0096, 0.4853, 0.6884], ["C", "1a", 0.1237, 0.0075, 0.2576], ["C", "1a", 0.1596, 0.0502, 0.1369], ["C", "1a", 0.1801, 0.5723, 0.3877], ["C", "1a", 0.2183, 0.5795, 0.1447], ["C", "1a", 0.3465, 0.1401, 0.1581], ["C", "1a", 0.4008, 0.1742, 0.0464], ["C", "1a", 0.5814, 0.2655, 0.0619], ["C", "1a", 0.6079, 0.7808, 0.0892], ["C", "1a", 0.6324, 0.3153, 0.5986], ["C", "1a", 0.635, 0.2944, 0.9458], ["C", "1a", 0.6783, 0.503, 0.636], ["C", "1a", 0.7777, 0.2131, 0.6046], ["C", "1a", 0.8222, 0.3894, 0.9913], ["C", "1a", 0.8246, 0.9141, 0.9881], ["C", "1a", 0.8685, 0.5902, 0.6811], ["C", "1a", 0.9187, 0.4384, 0.147], ["C", "1a", 0.9453, 0.9215, 0.2398], ["C", "1a", 0.9691, 0.2968, 0.6501], ["H", "1a", 0.01, 0.03, 0.9017], ["H", "1a", 0.084, 0.2204, 0.6549], ["H", "1a", 0.0785, 0.6287, 0.4386], ["H", "1a", 0.1509, 0.6631, 0.0779], ["H", "1a", 0.1678, 0.9544, 0.61], ["H", "1a", 0.2101, 0.4494, 0.4175], ["H", "1a", 0.2376, 0.0383, 0.3659], ["H", "1a", 0.2395, 0.4572, 0.0699], ["H", "1a", 0.313, 0.6733, 0.4324], ["H", "1a", 0.2995, 0.126, 0.9307], ["H", "1a", 0.3569, 0.6579, 0.2265], ["H", "1a", 0.3889, 0.9722, 0.6415], ["H", "1a", 0.4524, 0.1788, 0.2715], ["H", "1a", 0.4843, 0.2472, 0.5667], ["H", "1a", 0.4983, 0.8125, 0.0018], ["H", "1a", 0.5343, 0.2447, 0.8309], ["H", "1a", 0.5672, 0.5836, 0.6322], ["H", "1a", 0.5863, 0.8288, 0.1958], ["H", "1a", 0.6022, 0.6343, 0.0563], ["H", "1a", 0.7002, 0.8768, 0.8853], ["H", "1a", 0.8881, 0.4232, 0.9166], ["H", "1a", 0.9064, 0.7354, 0.7079], ["H", "1a", 0.9132, 0.8884, 0.3305], ["O", "1a", 0.2442, 0.7428, 0.7624], ["O", "1a", 0.2816, 0.0349, 0.6202], ["O", "1a", 0.336, 0.4859, 0.7549], ["O", "1a", 0.5552, 0.9189, 0.4068], ["O", "1a", 0.6473, 0.9364, 0.6695], ["O", "1a", 0.8856, 0.9024, 0.5474], ["N", "1a", 0.0994, 0.5319, 0.2258], ["N", "1a", 0.2103, 0.5774, 0.7386], ["N", "1a", 0.7972, 0.8746, 0.1062], ["S", "1a", 0.7114, 0.9719, 0.5523], ["S", "1a", 0.7727, 0.3629, 0.2348]], "relaxed_in": "r²SCAN+rVV10", "starting_structure": "a measured one from the Crystallography Open Database"}, "ground_state": {"method": "r²SCAN+rVV10", "program": "dft", "energy_above_hull_meV_per_atom": 264, "band_gap_eV": 0.87, "magnetic_order": "none"}, "notes_on_the_results": {"notes": ["Spin–orbit coupling doesn't change the gap in r²SCAN on this structure, and so is taken not to change HSE06's."]}, "run_times": {"this_property": ["HSE06 single point with band energies (54 atoms, 3×3×3 k-mesh, bands at 7 k-points): 27 s on 32 vCPUs (AMD EPYC).", "r²SCAN single point, 2 runs (54 atoms): 13 s (3×3×3 k-mesh) and 28 s (84 k-points) on 16 vCPUs (AMD EPYC).", "r²SCAN single point with band energies, 2 runs (54 atoms, 48 k-points): 28 s (bands at 44 k-points) and 57 s (bands at 180 k-points) on 16 vCPUs (AMD EPYC).", "r²SCAN+SOC single point with band energies (54 atoms, 36 k-points, with a search for the band edges over many further k-points): 2.6 min on 16 vCPUs (AMD EPYC).", "Together these used 90 vCPU-minutes.", "Of these, the runs added for a study of the band edges with spin–orbit coupling (methods run: r²SCAN, r²SCAN+SOC) used 76 vCPU-minutes.", "A calculation may also rest on runs that weren't added for it."]}}